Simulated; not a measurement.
{"formula": "ZrTaAlC", "space_group": "P-3m1", "property": "electric field gradients and quadrupole couplings", "method": {"name": "r²SCAN", "program": "dft", "known_error": "In our tests on 74 crystals, 83 quadrupole couplings of various elements lay typically 10% from the measured ones, and within 25% four times in five, though small ones can be far off."}, "notes": ["The gradients are for atoms at rest. Vzz is the tensor's principal value of largest size. A coupling is the size of eQVzz/h, for the isotope's tabulated quadrupole moment Q (Stone, IAEA, INDC(NDS)-0833, 2021). A site's number counts its element's sites in the structure's order.", "Spin–orbit coupling is left out, which can move the gradients at and beside Ta. In our tests it moved some heavy elements' by next to nothing, and Bi's in Bi₂Se₃ by over half."], "caution": "Some of these results are doubtful; see the notes after them.", "structure": {"cell": {"a": 3.195, "c": 14.226}, "sites": [["Zr", "2d", "1/3", "2/3", 0.0917], ["Ta", "2d", "1/3", "2/3", 0.4154], ["Al", "2d", "1/3", "2/3", 0.7401], ["C", "1a", 0, 0, 0], ["C", "1b", 0, 0, 0.5]], "relaxed_in": "r²SCAN", "starting_structure": "a calculated one from the Open Quantum Materials Database"}, "values": {"sites": {"Zr": {"Vzz_1e21_V_per_m2": 5.66, "asymmetry": 0.0, "isotope": "91Zr", "quadrupole_coupling_size_MHz": 24.1, "highest_NQR_line_MHz": 7.22}, "Ta": {"Vzz_1e21_V_per_m2": 1.34, "asymmetry": 0.0, "isotope": "181Ta", "quadrupole_coupling_size_MHz": 102, "highest_NQR_line_MHz": 21.9}, "Al": {"Vzz_1e21_V_per_m2": -4.63, "asymmetry": 0.0, "Vzz_axis": "along c", "isotope": "27Al", "quadrupole_coupling_size_MHz": 16.4, "highest_NQR_line_MHz": 4.92}, "C1": {"Vzz_1e21_V_per_m2": 0.46, "asymmetry": 0.0}, "C2": {"Vzz_1e21_V_per_m2": 0.02}}}, "ground_state": {"method": "r²SCAN", "program": "dft", "energy_above_hull_meV_per_atom": 102, "magnetic_order": "none"}, "notes_on_the_results": {"notes": ["By Löwdin's projections, Al's p orbital along the axis of Vzz holds 1.02 electrons, and the two across it 0.66 each on average. These counts move charge from anions to cations, so they compare only between sites with like neighbours, and to about 0.03 electron. In our tests such counts followed large changes of a gradient, but not always those of about 10%.", "At Zr, Ta, C1 and C2, a coarser mesh of k-points may change the gradient by up to a quarter, or by 0.04 × 10²¹ V/m² where it is small.", "At C2 the asymmetry comes out as 0.00. Only Vzz is given as a value, and it shows only that the gradient is near zero, since in a metal so small a one may be mostly the k-mesh's noise."]}, "run_times": {"this_property": ["r²SCAN single point with electric field gradients, 2 runs (8 atoms): 16 s (3,528 k-points) and 16 s (1,800 k-points) on 16 vCPUs (Intel Xeon).", "r²SCAN single point (8 atoms, 882 k-points): 22 s on 4 vCPUs (Intel Xeon).", "Together these used 10 vCPU-minutes."]}}